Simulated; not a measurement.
{"formula": "Sr2YCu2GaO7", "space_group": "Ima2", "property": "altermagnetism and spin splitting", "method": {"name": "r²SCAN", "program": "dft", "known_error": "Its classing of a given order agreed with a second analysis for all 137 antiferromagnets in our tests, and r²SCAN overstated the largest splitting by 40% in the one metal that we set against photoemission (Yang et al., arXiv:2405.12575)."}, "notes": ["A mean splitting is over a k-mesh with points where symmetry allows no splitting, which in our tests made it typically 5% too low, and can hide most of a small one.", "The remaining notes are on the crystal's structure and ground state.", "r²SCAN can choose the wrong magnetic order, or give one to a crystal that really has none."], "caution": "The crystal's structure or ground state is in some doubt; see the notes after the results.", "values": {"is_altermagnet": true, "largest_spin_moment_within_a_sphere_μB": 0.5, "wave_type": "d", "mean_splitting_in_the_top_1_eV_of_filled_states_eV": 0.003, "mean_splitting_in_the_bottom_1_eV_of_empty_states_eV": 0.001, "largest_splitting_in_those_filled_states_eV": 0.015, "is_clearly_below_other_sorts_of_order": false, "best_other_order_less_best_altermagnet_meV_per_magnetic_atom": 0.0}, "structure": {"cell": {"a": 22.901, "b": 5.462, "c": 5.369}, "sites": [["Sr", "8c", 0.1508, 0.0151, 0], ["Y", "4a", 0, 0, 0.0025], ["Cu", "8c", 0.0713, 0.5007, 0.0029], ["Ga", "4b", 0.25, 0.5699, 0.96], ["O", "4b", 0.25, 0.617, 0.6096], ["O", "8c", 0.062, 0.2466, 0.2497], ["O", "8c", 0.0644, 0.7474, 0.2556], ["O", "8c", 0.176, 0.0416, 0.5241]], "relaxed_in": "r²SCAN", "starting_structure": "a calculated one from the Materials Project"}, "ground_state": {"method": "r²SCAN", "program": "dft", "energy_above_hull_meV_per_atom": 0, "magnetic_order": "antiferromagnetic"}, "notes_on_the_results": {"notes": ["In the calculated order, spins are opposed in all of the Cu–Cu pairs at 3.26 Å and in all at 3.83 Å. The real crystal's pattern can be another.", "It is an altermagnet, of d-wave type. No translation or inversion takes one spin's atoms to the other's, but a twofold rotation does. So the two spins' bands are split, with a sign that changes across two surfaces through Γ. Of the orders that were searched, the best that isn't an altermagnet lies within 1 meV per Cu of it, which is too close to rank. That compares the best order of each sort on the structure and k-points of the search's rougher runs, and so leaves out what each gains by relaxing. Some planes of its magnetic atoms lie 8.2 Å apart, and with the spins reversed in every other period across those it would be no altermagnet. With no atom moved, that order lies within 1 meV per Cu of it, which is too close to rank. The energy that is given for the best other order counts that one too.", "The splittings leave out spin–orbit coupling, and are between each band and the same band of the other spin at its k-point. The largest splitting found in the top 1 eV of the filled states is 0.015 eV, between −0.89 and −0.88 eV from the valence top, at a point near k = (1, 0.29, 0.29). Bands are paired in order of energy, which understates a splitting where they cross. Here k is in the reciprocal axes of the conventional cell.", "The remaining notes are on the crystal's structure and ground state.", "Without a U, the gap in r²SCAN of a compound with moments on an open d shell can be several times too narrow."]}, "run_times": {"this_property": ["r²SCAN single point, 2 runs (spin-polarised): 24 s (26 atoms, 64 k-points) and 43 s (52 atoms, 32 k-points) on 16 vCPUs (AMD EPYC)."]}}